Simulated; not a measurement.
{"material": "5 layers of WS₂, stacked as AbA BcB CaC BcB AbA", "series": ["5 layers of WS₂: the stacking changes"], "method": "Plane-wave PAW DFT in VASP, with static nuclei and a dipole correction, for a free-standing stack. It's relaxed in r²SCAN+rVV10 at 380 eV and 12×12 k-points, and again in each of rev-vdW-DF2, optB86b-vdW and LDA, on that method's own lattice. The lattice is the lone layer's. HSE06-D3(BJ) gives single points on the r²SCAN+rVV10 structures, at 350 eV and 6×6 k-points. Levels are generalised Kohn–Sham ones, on the mesh and the lines of symmetry, or for HSE06 on its mesh and at the main method's edges and valleys. Spin–orbit coupling is left out unless it's named, and starts with spin were tried in r²SCAN+rVV10. Each layer's type of structure is assumed, and it may never have been made in that form. The stacking is chosen, and keeps its threefold symmetry. It needn't be the lowest. The FFT grids are set by hand, so that compared runs share them, and VASP warns wherever one is under its accurate size.", "definitions": "A stacking's letters are its planes' sites from the bottom, with capitals for the anions and a space between layers. Two layers are parallel if the sites run the same way from the first plane of each to its second. The binding energy is against the layers alone on the same lattice, per area of one interface, and a spacing is between the facing planes of atoms. The potential's step is the electrostatic potential in the vacuum above less that below, and so is positive where the dipole points up. An electron's vacuum level is that much higher below than above. The polarisation is the dipole per area, which is ε₀ times the step. The moved electrons are those that cross the middle of a gap as the layers are put together.", "known_errors": ["Against measurements, r²SCAN+rVV10's mean absolute error, as a share of their mean, is 16% for the steps of BN's and four dichalcogenides' parallel stacks of 2 to 6 layers (chiefly Wang et al., arXiv:2108.07659, and Cao et al., arXiv:2407.20303; 14 values, mostly too low; 18% in changes between like cases, with 13 of 16 the right way; mark met); 0.3% for hexagonal layers' lattice constants, against their bulk crystals' (11 values, mostly too high; 2.2% in changes between like cases, with 53 of 53 the right way; mark met); 1.6% for the distances between layers' middles, against their bulk crystals' (13 values, mostly too high; 3.4% in changes between like cases, with 67 of 67 the right way; mark met). The marks are our own, and were set beforehand.", "r²SCAN+rVV10's steps are 10% off measured ones in bilayers and 20% in thicker stacks, for BN and dichalcogenides. It puts MoS₂'s above those of WS₂, MoSe₂ and WSe₂, where the one study of all four puts it lowest.", "The LDA has no long-range dispersion. Its binding energies in an early sample of bilayers differ from r²SCAN+rVV10's by 34% (144 cases, mostly below, and 50% at worst).", "Band edges and gaps weren't checked against measurements. These methods' gaps, HSE06's included, are usually under a free layer's quasiparticle gap."], "layers": [{"layer": "WS₂", "structure": "trigonal prismatic (H)", "r²SCAN+rVV10": {"own_lattice_constant_A": 3.173, "strain_percent": 0.0, "size_of_its_own_step_V": 0.0}}], "each_layer_against_the_one_below": ["parallel", "parallel", "parallel", "parallel"], "lattice_constant_A": {"r²SCAN+rVV10": 3.173, "rev-vdW-DF2": 3.17, "optB86b-vdW": 3.168, "LDA": 3.131}, "binding_energy_meV_per_A2": {"r²SCAN+rVV10": 22.32, "LDA": 12.1}, "spacings_from_the_bottom_A": {"r²SCAN+rVV10": [3.131, 3.121, 3.121, 3.131], "rev-vdW-DF2": [3.051, 3.05, 3.05, 3.051], "optB86b-vdW": [3.068, 3.066, 3.066, 3.068], "LDA": [2.937, 2.942, 2.942, 2.937]}, "potential's_step_mV": {"r²SCAN+rVV10": 0.0, "rev-vdW-DF2": 0.0, "optB86b-vdW": 0.0, "LDA": 0.0, "HSE06-D3(BJ)": 0.0}, "methods_agree_on_its_sign": "too small to tell", "polarisation_pC_per_m": {"r²SCAN+rVV10": 0.0, "rev-vdW-DF2": 0.0, "optB86b-vdW": 0.0, "LDA": 0.0, "HSE06-D3(BJ)": 0.0}, "rise_of_the_mean_potential_at_the_atoms_from_each_layer_to_the_next_mV": {"r²SCAN+rVV10": [-46.3, -54.1, 54.1, 46.3], "rev-vdW-DF2": [-52.2, -60.2, 60.2, 52.2], "rev-vdW-DF2 with spin–orbit coupling": [-51.8, -59.7, 59.7, 51.8], "optB86b-vdW": [-49.5, -56.6, 56.6, 49.5], "LDA": [-66.8, -77.4, 77.4, 66.8], "HSE06": [-41.6, -48.6, 48.6, 41.6]}, "electrons_moved_up_across_each_gap_1e12_per_cm2": {"r²SCAN+rVV10": [1.63, 1.7, -1.7, -1.63]}, "gap_eV": {"r²SCAN+rVV10": 1.253, "rev-vdW-DF2": 1.074, "rev-vdW-DF2 with spin–orbit coupling": 0.945, "optB86b-vdW": 1.106, "LDA": 0.95, "HSE06": 1.658}, "valence_and_conduction_edges_against_the_vacuum_above_eV": {"r²SCAN+rVV10": [-5.247, -3.994], "rev-vdW-DF2": [-5.273, -4.199], "rev-vdW-DF2 with spin–orbit coupling": [-5.269, -4.323], "optB86b-vdW": [-5.248, -4.142], "LDA": [-5.167, -4.217], "HSE06": [-5.458, -3.799]}, "their_places": {"r²SCAN+rVV10": ["Γ, with 4%, 24%, 43%, 24% and 4% on the layers from the bottom", "0.53 of the way from Γ to K, with 14%, 24%, 23%, 24% and 14% on the layers from the bottom"], "rev-vdW-DF2 with spin–orbit coupling": ["Γ, with 4%, 24%, 44%, 24% and 4% on the layers from the bottom", "0.53 of the way from Γ to K, with 16%, 24%, 20%, 24% and 16% on the layers from the bottom"], "HSE06": ["Γ, with 4%, 25%, 42%, 25% and 4% on the layers from the bottom", "K, with 50%, 0%, 0%, 0% and 50% on the layers from the bottom"]}, "r²SCAN+rVV10_structure": {"cell_A": [[2.7482, -1.5867, 0.0], [2.7482, 1.5867, 0.0], [0.0, 0.0, 43.0]], "fractional_positions": {"S": "0.0000 0.0000 0.1726; 0.0000 0.0000 0.2454; 0.3333 0.3333 0.3182; 0.3333 0.3333 0.3910; 0.6667 0.6667 0.4636; 0.6667 0.6667 0.5364; 0.3333 0.3333 0.6090; 0.3333 0.3333 0.6818; 0.0000 0.0000 0.7546; 0.0000 0.0000 0.8274", "W": "0.3333 0.3333 0.2090; 0.6667 0.6667 0.3546; 0.0000 0.0000 0.5000; 0.6667 0.6667 0.6454; 0.3333 0.3333 0.7910"}}, "run_times": ["r²SCAN+rVV10 relaxation in VASP, 3 runs (3 atoms): 62 to 98 s each on 8 vCPUs (AMD EPYC).", "r²SCAN+rVV10 relaxation in VASP (15 atoms): 618 s on 16 vCPUs (AMD EPYC).", "r²SCAN+rVV10 single point and bands in VASP (15 atoms): 501 s on 32 vCPUs (AMD EPYC).", "rev-vdW-DF2 relaxation in VASP, 3 runs (3 to 15 atoms): 80 to 439 s each on 8 vCPUs (AMD EPYC).", "rev-vdW-DF2 single point and bands in VASP (15 atoms): 202 s on 16 vCPUs (Intel Xeon).", "rev-vdW-DF2 single point and bands with spin–orbit coupling in VASP (15 atoms): 1,160 s on 32 vCPUs (AMD EPYC).", "optB86b-vdW relaxation in VASP, 3 runs (3 to 15 atoms): 68 to 653 s each on 8 vCPUs (AMD EPYC).", "optB86b-vdW single point and bands in VASP (15 atoms): 335 s on 16 vCPUs (AMD EPYC).", "LDA relaxation in VASP, 3 runs (3 to 15 atoms): 35 to 529 s each on 8 vCPUs (AMD EPYC).", "LDA single point and bands in VASP (15 atoms): 231 s on 16 vCPUs (Intel Xeon).", "r²SCAN+rVV10 single points with spin in VASP (15 atoms): 1,164 s on 16 vCPUs (AMD EPYC).", "r²SCAN+rVV10 single points of the layers, together and alone, in VASP (15 atoms): 369 s on 16 vCPUs (AMD EPYC).", "HSE06-D3(BJ) single point in VASP (15 atoms): 1,080 s on 32 vCPUs (Intel Xeon)."]}